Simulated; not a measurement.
{"material": "amorphous Ge₁₇In₁₂Ag₅Te₆₆", "nominal_atomic_percent": {"Ag": 5.0, "Ge": 17.0, "In": 12.0, "Te": 66.0}, "how_its_cells_were_made": "The learned potential PET-MAD-S 1.6 cooled 6 melts of about 100 atoms (starting temperature 900 to 1000 K) at 6.7 to 8.1 K/ps, under 1 GPa and with its pressure corrected to DFT's, to 45% of their starting temperature, and then to 300 K in a few ps. VASP, in r²SCAN+rVV10 without spin, then relaxed each glass's atoms and volume at 0 K. The melts were cooled under a load, which was chosen to bring six trial glasses near their measured densities. So fast a quench leaves more disorder than a real glass has, and the composition may really crystallise or unmix.", "cell": "Number 6 of 6. One cell's values scatter about the glass's.", "atoms_in_the_cell": {"Ag": 5, "Ge": 17, "In": 13, "Te": 67}, "structure": {"method": "A learned potential's quench, last relaxed in r²SCAN+rVV10 by our DFT code.", "cubic_cell_side_angstrom": 15.121, "positions_angstrom": {"Ag": [[4.05, 12.24, 2.65], [8.3, 12.31, 13.1], [5.22, 7.44, 14.04], [14.82, 0.38, 6.52], [13.05, 11.09, 12.35]], "Ge": [[6.44, 6.81, 10.61], [5.54, 13.13, 0.82], [13.57, 1.27, 10.7], [13.22, 1.52, 3.11], [2.36, 7.3, 4.4], [9.03, 9.9, 12.34], [11.58, 7.72, 10.5], [7.74, 5.66, 6.66], [8.22, 6.18, 1.81], [7.89, 13.83, 1.23], [2.14, 14.24, 14.73], [6.4, 12.46, 5.14], [1.9, 7.09, 14.7], [9.24, 11.36, 3.5], [8.72, 8.97, 4.91], [0.56, 10.62, 14.06], [12.21, 13.21, 4.54]], "In": [[6.51, 2.32, 5.37], [13.28, 9.05, 5.45], [12.58, 13.02, 8.34], [9.71, 2.5, 1.51], [13.84, 14.22, 13.86], [4.22, 0.01, 7.65], [2.93, 9.37, 11.21], [3.03, 5.02, 7.02], [4.85, 13.18, 10.73], [14.67, 4.62, 4.84], [4.7, 8.2, 3.32], [11.26, 6.25, 14.56], [6.93, 0.87, 10.03]], "Te": [[14.76, 14.61, 9.2], [13.99, 5.91, 2.4], [2.7, 10.82, 4.63], [2.3, 4.59, 0.31], [7.63, 7.58, 12.78], [3.21, 12.55, 8.39], [9.15, 2.93, 4.3], [13.37, 11.75, 14.99], [9.69, 12.16, 0.42], [1.14, 13.86, 12.35], [8.19, 0.86, 14.97], [14.87, 13.2, 4.94], [7.62, 13.28, 10.61], [14.29, 6.44, 6.96], [3.75, 11.64, 12.84], [11.42, 8.75, 13.01], [11.2, 12.21, 10.67], [14.59, 4.95, 11.98], [14.65, 8.09, 14.49], [5.14, 1.47, 3.12], [13.12, 2.4, 5.58], [11.81, 0.16, 12.29], [11.93, 4.5, 12.5], [3.57, 8.79, 0.67], [5.66, 4.08, 7.48], [4.54, 0.07, 14.61], [11.32, 7.79, 1.84], [5.82, 5.44, 2.66], [2.35, 4.61, 4.25], [8.51, 6.44, 9.12], [4.46, 10.61, 6.72], [0.58, 0.75, 2.97], [2.82, 6.82, 12.26], [11.8, 14.65, 2.31], [7.91, 3.12, 11.31], [12.03, 10.79, 3.42], [5.03, 4.73, 15.07], [10.79, 8.19, 6.73], [8.7, 8.65, 1.06], [14.1, 8.42, 9.75], [5.49, 4.44, 11.5], [3.85, 14.52, 4.37], [0.32, 10.62, 10.82], [2.27, 1.59, 6.48], [1.7, 12.32, 1.28], [6.36, 7.89, 5.85], [0.41, 2.32, 12.15], [0.17, 8.34, 3.27], [0.39, 1.1, 0.18], [1.53, 3.29, 8.55], [8.68, 11.3, 6.3], [12.37, 3.12, 9.28], [10.25, 1.51, 8.73], [10.02, 5.61, 3.63], [9.87, 9.83, 9.74], [14.44, 11.23, 7.0], [4.1, 0.8, 10.49], [6.06, 11.09, 14.28], [8.39, 14.01, 3.8], [11.03, 14.62, 6.65], [7.01, 0.13, 7.17], [1.96, 7.65, 6.99], [12.54, 3.18, 1.21], [6.31, 10.66, 2.97], [11.47, 5.52, 6.78], [4.94, 8.55, 9.36], [8.75, 4.65, 14.87]]}}, "density": {"method": "The volume that VASP's r²SCAN+rVV10 gave after the learned potential's quench.", "known_error": "It was about 4% under the measured density in 32 chalcogenide glasses and films.", "g_per_cm3": 5.68}, "thermal_conductivity": {"method": "Calculated by the harmonic theory of Allen and Feldman, in r²SCAN+rVV10 without spin, by our plane-wave PAW DFT code. That relaxed the cell's atoms again at its volume, to 0.003 eV/Å, and found its force constants by perturbation theory, at 420 eV and Γ. They were interpolated to 4×4×4 wavevectors, with the long-ranged forces of the Born charges. A mode's diffusivity sums its couplings to the others by the heat flux, and we gave that sum's delta function a Gaussian's standard deviation of 0.29 meV, which is four spacings of the lower half of the modes. The modes have Bose–Einstein statistics, and the structure is frozen at every temperature. Anharmonicity, the long free paths of sound waves, any electrons' heat and a film's interfaces are left out.", "known_error": "It usually reads low, and it failed its check on changes. For about 35 chalcogenide glasses and films at room temperature, it gave a median of about 0.75 of the measured value, and 0.6 to 1.15 for eight in ten. Most bulk selenides read about 0.7, as did Ge₂Sb₂Te₅, the best-measured film, while one laboratory's films and two Te-rich glasses mostly read high. It followed the changes among bulk Ge–Ga–Se glasses, but among like tellurides it did worse than assuming none. Other temperatures are unchecked, and many such glasses soften or crystallise below 600 K.", "at_300_k_w_per_m_k": 0.122, "along_x_y_and_z_at_300_k_w_per_m_k": [0.124, 0.123, 0.12], "by_temperature_w_per_m_k": {"100 K": 0.115, "150 K": 0.119, "200 K": 0.121, "250 K": 0.122, "300 K": 0.122, "400 K": 0.122, "500 K": 0.123, "600 K": 0.123}}, "dielectric_response": {"method": "Perturbation theory in r²SCAN+rVV10 by our DFT code, on one shifted k-point, with the ions' part from the harmonic modes at Γ. One soft mode can dominate that part in a cell.", "known_error": "These weren't checked against measurements, and defect levels in a quenched cell's gap can inflate them. In 99 chalcogenide cells the electronic constant was a median 6% above that of a method in VASP, and the static one 9%. In this cell, the program warned that the k-points may be too few for this response.", "electronic_dielectric_constant": 15.6, "static_dielectric_constant": 26.9, "mean_born_charges_e": {"Ag": 0.61, "Ge": 2.04, "In": 2.94, "Te": -1.13}}, "run_times": ["r²SCAN+rVV10 relaxation, perturbation theory with a field and Allen–Feldman sums in our DFT code (102 atoms): 5,609 s on 16 vCPUs (AMD EPYC)."]}